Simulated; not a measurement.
{"formula": "SnGeAsP", "space_group": "P3m1", "property": "optical response and colour of a metal", "method": {"name": "r²SCAN+rVV10", "program": "dft", "known_error": "In our tests on 21 metals, its reflectance near 633 nm missed the measured one by 4 percentage points in the median, but by 19 to 28 in copper, TiN and AuAl₂, and in an earlier test by 38 in VN."}, "notes": ["The spectrum is that of independent particles, without local fields or spin–orbit coupling. The free electrons' damping isn't calculated, but taken as 0.1 eV. The transitions between bands are smeared by 0.1 eV, and their lifetimes, which would smooth peaks and dips, are left out.", "A reflectance is a flat surface's at normal incidence, and the colour is that of its mirror reflection in daylight. They and ε are means over polarisations. The film is free-standing and has that mean ε, and the sunlight is AM1.5G. The sphere is far smaller than the wavelength, and a value for a range is a mean over photon energy.", "Local fields would change ε most for light polarised perpendicular to its layers."], "caution": "Some of these results are doubtful; see the notes after them.", "structure": {"cell": {"a": 3.989, "c": 6.895}, "sites": [["Sn", "1a", 0, 0, 0], ["Ge", "1b", "1/3", "2/3", 0.489], ["As", "1c", "2/3", "1/3", 0.1819], ["P", "1a", 0, 0, 0.6364]], "relaxed_in": "r²SCAN+rVV10", "starting_structure": "a calculated one from the Alexandria database"}, "values": {"unscreened_plasma_energy_of_free_electrons_eV": null, "polarisation_of_plasmon_and_onset": "none, as they are those of the mean ε", "lowest_plasmon_eV": null, "interband_onset_eV": 0.82, "reflectance_percent": {"450 nm": 56, "550 nm": 53, "633 nm": 50, "650 nm": 51}, "permittivity_at_633_nm": {"ε1": 19, "ε2": 21}, "interband_ε2": {"0.5 eV": 0.0, "0.75 eV": 0.39, "1 eV": 5.5, "1.25 eV": 21, "1.5 eV": 19, "2 eV": 21, "3 eV": 23, "5 eV": 10}, "colour_CIELAB": {"L*": 78, "a*": -2, "b*": -3, "C*": 3}, "sunlight_absorbed_by_an_opaque_piece_percent": 48, "daylight_through_a_10_nm_film_percent": 16, "width_of_hyperbolic_range_eV": 0.0, "absorption_of_a_small_sphere_in_water_um2_per_um3": {"400 to 700 nm": 7.7, "700 to 1350 nm": 1.9}, "mean_interband_ε2_from_800_to_2500_nm": 9.3}, "ground_state": {"method": "r²SCAN+rVV10", "program": "dft", "energy_above_hull_meV_per_atom": 105, "magnetic_order": "none"}, "notes_on_the_results": {"notes": ["In this method it is a semimetal, whose few free carriers depend on how the Fermi level is smeared. Their plasma energy comes out about 0.6 eV, which is too rough to count as a value, and the plasmon gets none either.", "Up to 8 eV, the mean ε₂ of the transitions between bands has a local peak of 31 at 2.6 eV. It first reaches 1 at 0.82 eV.", "At 633 nm, depending on the polarisation, it reflects 49% across c and 53% along c, a contrast of 4 points.", "The absorption of a small sphere of it in water has no strong, clear peak between 0.5 and 5 eV, but rises to 53 μm² per μm³ by 5 eV. The sphere's plasmon needs ε₁ near −3.5 and a small ε₂.", "From 3.12 eV to 3.35 eV, ε₁ is negative for one polarisation and positive for another. But to count as hyperbolic it has to be larger in size than ε₂ in both, and no such range is 0.05 eV wide. Within that stretch it comes nearest at 3.31 eV, where ε is −2.1 + 22i across c and 2.6 + 27i along c.", "The remaining notes are on the crystal's structure and ground state.", "The ground state's bands, in r²SCAN+rVV10, touch or overlap only slightly, and that functional can close a real gap."]}, "run_times": {"this_property": ["r²SCAN+rVV10 single point with independent-particle optics (4 atoms, 847 k-points, 52 bands, k·p interpolation between the k-points): 37 s on 4 vCPUs (AMD EPYC)."]}}